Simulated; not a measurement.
{"formula": "Bi3AsTe6", "space_group": "R3m", "property": "vacancy", "of": {"defect": "Bi vacancy", "charge": 0}, "method": {"name": "r²SCAN+rVV10 supercell, relaxed in a fixed cell", "program": "dft", "known_error": "In 25 pure metals the vacancy's energy was 0.3 eV from the measured one on average and up to 1.1 eV off, and five vacancies other than O's in compounds with a gap were 0.2 to 1.1 eV too low; no alloy or metallic compound was checked, and of magnetic compounds only two oxides, whose O vacancies were 0.3 and 0.9 eV too high."}, "notes": ["Only the neutral defect was calculated, though in a crystal with a gap a charged one may cost less.", "An element's sites are numbered in the order in which the structure lists them.", "The values leave out spin–orbit coupling.", "The remaining notes are on the crystal's structure and ground state.", "Without spin–orbit coupling, the gap in r²SCAN+rVV10 of a compound of Pb, Bi or Po can be far wider than the real one, as it is in PbTe and Bi₂Te₃.", "With spin–orbit coupling a gap in r²SCAN+rVV10 is usually too narrow, so it needn't be nearer the real one than the gap without."], "structure": {"cell": {"a": 4.304, "c": 62.139}, "sites": [["Bi", "3a", 0, 0, 0], ["Bi", "3a", 0, 0, 0.1056], ["Bi", "3a", 0, 0, 0.506], ["As", "3a", 0, 0, 0.6049], ["Te", "3a", 0, 0, 0.2009], ["Te", "3a", 0, 0, 0.2998], ["Te", "3a", 0, 0, 0.4107], ["Te", "3a", 0, 0, 0.6952], ["Te", "3a", 0, 0, 0.8058], ["Te", "3a", 0, 0, 0.9148]], "relaxed_in": "r²SCAN+rVV10", "starting_structure": "a calculated one, made by putting other elements into a structure from the Materials Project or the Crystallography Open Database and relaxing it with the learned potential PET-OMat"}, "values": {"formation_energy_with_its_atom_put_in_its_element_eV": null, "element_as": null, "change_of_net_moment_muB": null}, "ground_state": {"method": "r²SCAN+rVV10", "program": "dft", "energy_above_hull_meV_per_atom": 21, "magnetic_order": "none"}, "notes_on_the_results": {"notes": ["Its energy isn't settled. Of the 54 atoms over 5.3 Å away, it moves 2 by more than the 0.5 Å that is allowed. The largest such move is As's 0.58 Å, so the supercell may be too small for it, or the crystal unstable. In a supercell of 70 atoms that repeats every 11.4 Å, the calculation gave 1.63 eV for the vacancy on Bi1, against rhombohedral Bi (space group R-3m). The vacancy is set against the supercell relaxed without it, which lies 0.03 eV under the undistorted crystal. The cell's net moment changed by 1.00 μB. A lone vacancy's energy in this crystal may be very different, so nothing here counts as a value. A learned potential (PET-OMat) gave DFT its first guess. 12 further starting structures for DFT had a new bond between two of the vacancy's anions, or one anion moved into the empty site. Those gave no clearly lower form."]}, "run_times": {"this_property": ["The learned potential PET-OMat, relaxations of a supercell with a vacancy (69 atoms, 3 defect positions): 78 s on 16 vCPUs (Intel Xeon).", "r²SCAN+rVV10 relaxation in a fixed cell, 29 runs (4 k-points): from 97 s (69 atoms, 11 steps) to 19 min (69 atoms, spin-polarised, 31 steps) on 16 vCPUs, summing to 2.1 h.", "r²SCAN+rVV10 single point, 44 runs: from 53 s (69 atoms, 4 k-points) to 7.8 min (69 atoms, 24 k-points, spin-polarised) on 16 vCPUs (Intel Xeon), summing to 93 min.", "r²SCAN+rVV10 single point, 2 runs (10 atoms): 21 s (28 k-points) and 46 s (168 k-points) on 4 vCPUs.", "Together these used 58 vCPU-hours.", "Its runs, timed or not, include those on the perfect crystal, but not any shared ones behind its element's energy."]}}